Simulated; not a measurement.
{"formula": "Ba7Mn(BO3)6", "space_group": "R-3", "property": "electric field gradients and quadrupole couplings", "method": {"name": "r²SCAN+U (U = 1.7 eV on Mn)", "program": "dft", "known_error": "In our tests on 74 crystals, none a known magnet or with a U, 83 quadrupole couplings lay typically 10% from the measured ones, but small ones can be far off, and in four salts with nearly degenerate d orbitals Fe's Mössbauer splittings were mostly 1.6 to 3 times too large."}, "notes": ["The gradients are for atoms at rest. Vzz is the tensor's principal value of largest size. A coupling is the size of eQVzz/h, for the isotope's tabulated quadrupole moment Q (Stone, IAEA, INDC(NDS)-0833, 2021). A site's number counts its element's sites in the structure's order.", "The gradients are those of the magnetic state, whose order, uneven filling of the orbitals or slight distortion can give a site a gradient or an asymmetry that the structure's symmetry forbids. Where it makes a site's atoms differ, the largest is given. An NQR line leaves out the hyperfine field of that order, which would split it.", "The remaining notes are on the crystal's structure and ground state.", "In our tests on oxides, the gap in r²SCAN with a U missed measured ones by 0.5 eV on average, and was about as often too wide as too narrow.", "r²SCAN+U can choose the wrong magnetic order, or give one to a crystal that really has none."], "caution": "The crystal's structure or ground state is in some doubt; see the notes after the results.", "structure": {"cell": {"a": 13.011, "c": 9.526}, "sites": [["Ba", "3a", 0, 0, 0], ["Ba", "18f", 0.0382, 0.4705, 0.2987], ["Mn", "3b", 0, 0, 0.5], ["B", "18f", 0.0584, 0.1866, 0.2556], ["O", "18f", 0.0106, 0.254, 0.2118], ["O", "18f", 0.0303, 0.1395, 0.3934], ["O", "18f", 0.034, 0.8637, 0.1759]], "relaxed_in": "r²SCAN+U (U = 1.7 eV on Mn)", "starting_structure": "a guess, made by putting other elements into another crystal's structure, and relaxing or resizing it with learned potentials"}, "values": {"sites": {"Ba1": {"Vzz_1e21_V_per_m2": -11.6, "asymmetry": 0.0, "isotope": "137Ba", "quadrupole_coupling_size_MHz": 66.2, "highest_NQR_line_MHz": 33.1}, "Ba2": {"Vzz_1e21_V_per_m2": -16.2, "asymmetry": 0.7, "isotope": "137Ba", "quadrupole_coupling_size_MHz": 92.4, "highest_NQR_line_MHz": 49.8}, "Mn": {"Vzz_1e21_V_per_m2": 1.39, "asymmetry": 0.0, "isotope": "55Mn", "quadrupole_coupling_size_MHz": 11.1, "highest_NQR_line_MHz": 3.32}, "B": {"Vzz_1e21_V_per_m2": 2.54, "asymmetry": 0.38, "Vzz_axis": "at 90° to its shortest bond (to O)", "isotope": "11B", "quadrupole_coupling_size_MHz": 2.5, "highest_NQR_line_MHz": 1.28}, "O1": {"Vzz_1e21_V_per_m2": -5.45, "asymmetry": 0.59, "isotope": "17O", "quadrupole_coupling_size_MHz": 3.37, "highest_NQR_line_MHz": 0.955}, "O2": {"Vzz_1e21_V_per_m2": 8.83, "asymmetry": 0.49, "isotope": "17O", "quadrupole_coupling_size_MHz": 5.46, "highest_NQR_line_MHz": 1.57}, "O3": {"Vzz_1e21_V_per_m2": -6.28, "asymmetry": 0.65, "isotope": "17O", "quadrupole_coupling_size_MHz": 3.89, "highest_NQR_line_MHz": 1.09}}}, "ground_state": {"method": "r²SCAN+U", "program": "dft", "energy_above_hull_meV_per_atom": 3, "magnetic_order": "ferromagnetic", "kind_of_order_is_decided_in_this_method": false}, "notes_on_the_results": {"notes": ["By Löwdin's projections, B's p orbital along the axis of Vzz holds 0.56 electrons, and the two across it 0.65 each on average. These counts move charge from anions to cations, so they compare only between sites with like neighbours, and to about 0.03 electron. In our tests an imbalance of under 0.2 electron followed the gradient poorly.", "The remaining notes are on the crystal's structure and ground state.", "The magnetic order is undecided, since the lowest states are too close to rank with confidence. The spins lie 8.2 Å or more apart and hardly couple, so they would be paramagnetic at all but the lowest temperatures."]}, "run_times": {"this_property": ["r²SCAN+U single point with electric field gradients (32 atoms, 100 k-points, spin-polarised): 39 s on 16 vCPUs (AMD EPYC).", "r²SCAN+U single point (32 atoms, 100 k-points, spin-polarised): 43 s on 16 vCPUs (AMD EPYC).", "Together these used 22 vCPU-minutes."]}}